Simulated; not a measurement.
{"material": "amorphous Si₆₀Al₄₀ oxynitride with 33% N", "family": "silicate glasses and oxynitrides", "design": {"base": "Si", "second": "Al", "second_percent": 40, "third": null, "third_percent": 0, "fourth": null, "fourth_percent": 0, "nitrogen": 33}, "nominal_atomic_percent": {"Al": 15.72, "N": 20.03, "O": 40.67, "Si": 23.58}, "method": "One cell of this glass, which learned potentials quenched from the melt and DFT then relaxed. One cell's values scatter about the glass's. Springs kept the hot anions from pairing. So fast a quench leaves more disorder than a real glass has, and the composition may really crystallise or unmix. VASP then calculated the cells in r²SCAN+rVV10 at one k-point, without spin. A cell counts as relaxed if no force is over 0.15 eV/Å. A learned potential proposes how the ions follow a strain or a field, and directions in which it slides are pinned. That can leave one cell's modulus a fifth too high. The moduli are Voigt's averages, an upper bound. Neighbours are counted within 1.32 times the cation's usual distance to its three nearest anions, and their means are over the cations. The mean bond length averages each kind of bond's median. The formation energy is from the elements' crystals and molecules, whose runs had their own cutoff and k-meshes, with no correction. The electrons' responses are plain r²SCAN's. The spectrum is of independent electrons on a finer mesh, with the empty bands raised by HSE06's shift. Tauc's line is fitted where α is 30,000 to 200,000 per cm, and no gap is given where it ends well below the cells' lowest transitions. The index is at 633 nm, from ε∞ in a finite field, with that spectrum's dispersion.", "check_against_measurements": {"summary": "Against measurements on dense films and bulk glasses of oxides and oxynitrides, this method's mean error, and its root-mean-square error in a change, were: density 1% low and 5% (45 cases); Young's modulus 18% low and 21% (29 cases); index 1% high and 3% (34 cases); dielectric constant κ 3% low and 37% (76 cases); Tauc gap 13% low and 23% (31 cases, and 1 with no value). Over amorphous materials of all sorts, they were 1% high and 2% for 50 bond lengths, and 1% high and 13% for 53 coordination numbers. No formation energy or thermal conductivity was compared.", "properties": {"density": {"bar": "met", "least_change_taken_as_resolved": "12%"}, "Young's modulus": {"bar": "missed, with an error in a change of 21% (23% among films), against a bar of 11% and 64% for predicting no change", "least_change_taken_as_resolved": "26%"}, "refractive index": {"bar": "missed, with an error in a change of 4.1% among films, against a bar of 3.5% and 19% for predicting no change", "least_change_taken_as_resolved": "7%"}, "dielectric constant κ": {"bar": "missed, with an error in a change of 37% (45% among films), against a bar of 15% and 90% for predicting no change", "least_change_taken_as_resolved": "45%"}, "Tauc gap": {"bar": "missed, with an error in a change of 23%, against a bar of 9% and 39% for predicting no change", "least_change_taken_as_resolved": "26%"}, "mean bond length": {"bar": "missed, with an error in a change of 2.7% among films, against a bar of 2% and 22% for predicting no change", "least_change_taken_as_resolved": "4%"}, "mean coordination number": {"bar": "missed, with an error in a change of 13% (15% among films), against a bar of 10% and 69% for predicting no change", "least_change_taken_as_resolved": "17%"}}}, "atoms_in_the_cell": {"Al": 16, "N": 20, "O": 40, "Si": 23}, "density_g_per_cm3": 2.892, "youngs_modulus_gpa": 151.291, "mean_coordination": 4.051, "mean_bond_length_angstrom": 1.735, "formation_energy_ev_per_atom": -2.34, "bulk_modulus_gpa": 107.339, "shear_modulus_gpa": 59.795, "failures": [], "structure_from_the_learned_potential": {"cubic_cell_side_angstrom": 10.47, "positions_angstrom": {"Al": [[7.711, 5.452, 2.943], [9.006, 2.73, 9.991], [9.439, 3.59, 5.387], [0.763, 8.224, 3.992], [3.612, 4.67, 6.16], [8.87, 6.648, 5.278], [5.667, 9.594, 3.962], [9.807, 0.521, 8.13], [10.398, 5.603, 7.773], [2.737, 5.457, 1.207], [4.788, 8.228, 7.573], [5.344, 3.493, 8.221], [6.752, 0.404, 8.745], [4.927, 4.347, 3.282], [8.301, 2.74, 2.603], [2.687, 2.535, 2.245]], "N": [[2.99, 5.958, 7.309], [0.28, 2.216, 5.509], [6.411, 7.842, 1.258], [1.161, 2.98, 3.116], [10.321, 1.69, 9.353], [9.807, 7.033, 3.671], [0.312, 10.146, 6.833], [3.507, 3.456, 7.88], [8.14, 0.36, 7.509], [5.903, 10.35, 2.314], [8.62, 5.842, 1.391], [9.897, 6.398, 9.346], [5.4, 7.8, 3.782], [0.872, 5.366, 1.664], [8.729, 8.15, 6.477], [6.975, 9.58, 10.09], [10.315, 8.051, 1.063], [4.795, 7.853, 9.355], [3.777, 6.968, 1.42], [7.178, 5.777, 4.834]], "O": [[5.016, 1.605, 0.464], [5.601, 4.261, 6.661], [3.161, 8.625, 7.118], [2.032, 4.405, 5.369], [9.68, 5.268, 6.171], [6.886, 3.112, 1.675], [6.037, 3.37, 4.195], [5.769, 3.883, 9.832], [7.911, 3.254, 6.112], [0.98, 4.356, 8.253], [5.925, 5.544, 2.441], [1.744, 8.83, 2.689], [1.592, 2.771, 0.718], [7.276, 6.671, 9.486], [8.806, 4.072, 3.652], [1.93, 8.239, 10.285], [1.847, 7.535, 5.126], [7.43, 1.829, 9.92], [8.497, 4.29, 9.483], [10.098, 9.032, 8.911], [8.463, 1.377, 3.59], [5.244, 1.612, 8.28], [3.612, 4.062, 2.157], [1.075, 0.147, 0.749], [2.632, 1.245, 9.375], [7.36, 9.789, 4.848], [3.824, 9.63, 0.662], [4.629, 0.017, 4.947], [8.349, 9.55, 2.294], [6.128, 9.439, 7.349], [3.108, 0.906, 6.873], [1.908, 0.101, 4.748], [9.542, 2.997, 1.283], [3.152, 2.305, 4.71], [0.724, 7.332, 7.336], [4.456, 5.424, 4.681], [3.423, 1.033, 2.37], [10.056, 9.944, 4.302], [5.509, 7.12, 6.462], [2.844, 5.159, 9.99]], "Si": [[0.507, 3.708, 1.768], [0.092, 7.789, 9.897], [3.661, 8.094, 0.111], [6.731, 4.106, 5.47], [4.55, 0.383, 1.453], [2.521, 4.773, 8.482], [1.619, 3.022, 4.724], [8.494, 5.771, 10.138], [6.374, 7.921, 10.019], [1.254, 1.434, 10.209], [10.163, 8.645, 7.254], [10.06, 6.559, 2.009], [5.277, 7.1, 2.22], [1.214, 9.088, 1.234], [2.311, 7.354, 6.648], [5.622, 6.642, 4.974], [3.295, 0.754, 5.28], [8.544, 10.278, 3.709], [0.468, 0.504, 5.393], [3.545, 1.751, 8.138], [6.988, 9.451, 1.348], [6.231, 2.656, 0.278], [7.606, 9.518, 6.586]]}}, "structure_relaxed_by_dft": {"cubic_cell_side_angstrom": 10.468, "positions_angstrom": {"Al": [[7.693, 5.419, 2.934], [9.007, 2.728, 9.991], [9.428, 3.582, 5.404], [0.769, 8.233, 3.998], [3.61, 4.672, 6.155], [8.871, 6.643, 5.27], [5.675, 9.595, 3.957], [9.808, 0.494, 8.149], [10.383, 5.603, 7.779], [2.73, 5.455, 1.21], [4.787, 8.241, 7.565], [5.337, 3.509, 8.223], [6.752, 0.411, 8.735], [4.911, 4.34, 3.284], [8.311, 2.726, 2.608], [2.685, 2.528, 2.247]], "N": [[2.993, 5.959, 7.312], [0.279, 2.219, 5.513], [6.401, 7.84, 1.241], [1.157, 2.973, 3.116], [10.322, 1.686, 9.35], [9.813, 7.043, 3.676], [0.312, 10.137, 6.834], [3.5, 3.454, 7.885], [8.143, 0.365, 7.504], [5.908, 10.351, 2.305], [8.611, 5.846, 1.399], [9.903, 6.406, 9.352], [5.409, 7.8, 3.768], [0.867, 5.364, 1.663], [8.718, 8.143, 6.479], [6.97, 9.585, 10.077], [10.323, 8.051, 1.07], [4.795, 7.846, 9.343], [3.769, 6.968, 1.413], [7.173, 5.77, 4.831]], "O": [[5.011, 1.615, 0.469], [5.577, 4.263, 6.651], [3.153, 8.633, 7.131], [2.032, 4.409, 5.368], [9.666, 5.265, 6.177], [6.893, 3.109, 1.683], [6.027, 3.369, 4.195], [5.763, 3.895, 9.836], [7.896, 3.251, 6.129], [0.973, 4.353, 8.248], [5.913, 5.536, 2.44], [1.756, 8.833, 2.696], [1.596, 2.768, 0.72], [7.284, 6.671, 9.471], [8.794, 4.061, 3.665], [1.927, 8.239, 10.27], [1.856, 7.551, 5.132], [7.429, 1.833, 9.919], [8.507, 4.29, 9.483], [10.103, 9.04, 8.912], [8.48, 1.36, 3.587], [5.248, 1.619, 8.282], [3.604, 4.057, 2.156], [1.083, 0.149, 0.75], [2.638, 1.233, 9.373], [7.367, 9.771, 4.839], [3.823, 9.631, 0.649], [4.64, 0.024, 4.945], [8.349, 9.53, 2.29], [6.126, 9.443, 7.349], [3.115, 0.916, 6.865], [1.912, 0.11, 4.75], [9.54, 2.987, 1.285], [3.157, 2.315, 4.696], [0.719, 7.322, 7.336], [4.449, 5.429, 4.675], [3.413, 1.021, 2.372], [10.065, 9.923, 4.308], [5.502, 7.135, 6.449], [2.833, 5.163, 9.989]], "Si": [[0.505, 3.706, 1.773], [0.106, 7.796, 9.902], [3.665, 8.089, 0.103], [6.724, 4.104, 5.47], [4.549, 0.385, 1.452], [2.515, 4.774, 8.48], [1.612, 3.026, 4.723], [8.501, 5.777, 10.139], [6.377, 7.92, 9.999], [1.257, 1.435, 10.207], [10.157, 8.636, 7.251], [10.056, 6.558, 2.017], [5.272, 7.095, 2.208], [1.216, 9.092, 1.244], [2.311, 7.355, 6.657], [5.622, 6.645, 4.965], [3.303, 0.763, 5.271], [8.556, 10.257, 3.705], [0.473, 0.508, 5.401], [3.545, 1.754, 8.138], [6.989, 9.445, 1.337], [6.232, 2.663, 0.282], [7.606, 9.518, 6.588]]}}, "run_times": ["melt and quench on the learned potential PET-MAD-S 1.6 (with VASP's single points, to correct its pressure), 6 runs (99 to 102 atoms): 3,871 to 6,408 s each on 4 vCPUs (AMD EPYC, Intel Xeon).", "r²SCAN+rVV10 relaxation in VASP, 6 runs (99 to 102 atoms): 283 to 392 s each on 16 vCPUs (AMD EPYC, Intel Xeon).", "r²SCAN response to a field in VASP, 4 runs (99 to 102 atoms): 659 to 990 s each on 16 vCPUs (AMD EPYC).", "r²SCAN+rVV10 force constants in VASP, 4 runs (99 to 102 atoms): 364 to 575 s each on 16 vCPUs (AMD EPYC, Intel Xeon).", "r²SCAN+rVV10 elastic constants in VASP, 5 runs (99 to 102 atoms): 620 to 803 s each on 16 vCPUs (AMD EPYC, Intel Xeon).", "HSE06 levels in VASP, 4 runs (99 to 102 atoms): 116 to 157 s each on 16 vCPUs (AMD EPYC).", "r²SCAN optical spectrum in VASP, 4 runs (99 to 102 atoms): 361 to 1,024 s each on 16 vCPUs (AMD EPYC).", "r²SCAN+rVV10 elastic constants in VASP, with no result: 1,031 s on 16 vCPUs (AMD EPYC)."]}